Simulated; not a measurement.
{"formula": "HfTiRh2Bi2", "space_group": "Pm", "property": "orbital make-up of the electronic states", "method": {"name": "r²SCAN, with Löwdin's projections of the states", "program": "our DFT code", "known_error": "In our tests on 61 crystals, our DFT code and VASP agreed within 0.05 eV on a centre and 1 point on a share nine times in ten, but another choice of orbitals often changes a share by 10 to 60% of itself, and typically moves a centre by 0.1 eV, or by 0.3 for an early metal's d and 0.7 for a metal's p."}, "notes": ["Our DFT code projects the states on free atoms' orbitals, made orthogonal by Löwdin's method, and our own script averages over energy, so counts and shares are approximate.", "A shell's centre is the mean energy of the middle 80% of its filled states, over all its element's atoms, and its marks are the means around their 10% and 90% points. Its count includes its share of the bonds, so a formally empty shell has one too.", "Energies are from the valence-band top, and states are counted down to −12 eV, or −17 for Hf 5d, Ti 3d, Bi 6s and Bi 6p. A shell may have gaps between its marks, so its centre is a mean and needn't be a level. Weight in a distant band can pull a mark far out, and the centre too.", "The shares of the highest filled and the lowest empty state are means over any states that are degenerate with them. Those within 0.3 eV can differ, since a flatter band nearby can outweigh that state.", "The rest of the states lies in shells that aren't named, such as most elements' outer s, or in no orbital, as between the atoms. Most metals' empty p shells aren't projected on, so their neighbours' counts and shares take in part of that weight.", "These states are calculated without spin–orbit coupling, which would split Bi 6p and Hf 5d."], "caution": "The crystal's structure or ground state is in some doubt; see the notes after the results.", "structure": {"cell": {"a": 8.918, "b": 4.463, "c": 13.377, "beta": 109.47}, "sites": [["Hf", "1a", 0, 0, 0], ["Hf", "1a", 0.2506, 0, 0.499], ["Hf", "1a", 0.5012, 0, 0.0003], ["Hf", "1b", 0.1246, 0.5, 0.7489], ["Ti", "1a", 0.7486, 0, 0.4974], ["Ti", "1b", 0.3764, 0.5, 0.2503], ["Ti", "1b", 0.6246, 0.5, 0.7473], ["Ti", "1b", 0.8748, 0.5, 0.2498], ["Rh", "1a", 0.1866, 0, 0.8745], ["Rh", "1a", 0.4396, 0, 0.3728], ["Rh", "1a", 0.6879, 0, 0.8722], ["Rh", "1a", 0.9347, 0, 0.3737], ["Rh", "1b", 0.063, 0.5, 0.1281], ["Rh", "1b", 0.3159, 0.5, 0.6241], ["Rh", "1b", 0.566, 0.5, 0.1277], ["Rh", "1b", 0.8088, 0.5, 0.6217], ["Bi", "1a", 0.1257, 0, 0.251], ["Bi", "1a", 0.3782, 0, 0.7493], ["Bi", "1a", 0.6263, 0, 0.2507], ["Bi", "1a", 0.8702, 0, 0.7455], ["Bi", "1b", 0.2518, 0.5, 0.0031], ["Bi", "1b", 0.502, 0.5, 0.4968], ["Bi", "1b", 0.7503, 0.5, 0.999], ["Bi", "1b", 0.9963, 0.5, 0.4975]], "relaxed_in": "r²SCAN", "starting_structure": "a calculated one from the Open Quantum Materials Database"}, "values": {"filled_shells": {"Hf 5d": {"electrons_per_atom": 2.9, "centre_eV": -2.37, "lower_mark_eV": -6.4, "upper_mark_eV": -0.5}, "Ti 3d": {"electrons_per_atom": 2.8, "centre_eV": -1.65, "lower_mark_eV": -4.2, "upper_mark_eV": -0.4}, "Rh 4d": {"electrons_per_atom": 8.4, "centre_eV": -2.84, "lower_mark_eV": -4.4, "upper_mark_eV": -1.4}, "Bi 6s": {"electrons_per_atom": 1.6, "centre_eV": -11.58, "lower_mark_eV": -12.1, "upper_mark_eV": -8.3}, "Bi 6p": {"electrons_per_atom": 3.6, "centre_eV": -3.4, "lower_mark_eV": -5.3, "upper_mark_eV": -0.9}}, "shares_within_0.3_eV_of_the_valence_band_top_percent": {"Ti 3d": 47, "Hf 5d": 31, "Bi 6p": 12, "Rh 4d": 4, "the rest": 5}, "shares_within_0.3_eV_of_the_conduction_band_bottom_percent": {"Ti 3d": 66, "Rh 4d": 15, "Hf 5d": 7, "Bi 6p": 7, "Bi 6s": 2, "the rest": 3}, "shares_of_the_highest_filled_state_percent": {"Ti 3d": 55, "Hf 5d": 34, "Bi 6p": 6, "the rest": 5}, "shares_of_the_lowest_empty_state_percent": {"Ti 3d": 85, "Hf 5d": 9, "Rh 4d": 2, "Bi 6p": 1, "the rest": 2}}, "ground_state": {"method": "r²SCAN", "program": "our DFT code", "energy_above_hull_meV_per_atom": 6, "magnetic_order": "none"}, "notes_on_the_results": {"notes": ["The remaining notes are on the crystal's structure and ground state.", "Spin–orbit coupling narrows the gap in r²SCAN little, if at all. In our tests on such compounds of Pb, Bi or Po, that gap was typically 20 to 30% narrower than HSE06's, which may itself be too wide."]}, "run_times": {"this_property": ["Our DFT code, r²SCAN single point with density of states (24 atoms, 84 k-points, 455-point k-mesh for the density of states): 4.6 min on 16 vCPUs (AMD EPYC)."]}}